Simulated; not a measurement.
{"formula": "Cu2HgSnS4", "space_group": "I-42m", "property": "core-level shift in X-ray photoemission", "of": {"line": "Hg 4f", "reference": "mercury, in space group 166"}, "method": {"name": "r²SCAN without spin–orbit coupling, with a core electron taken out of one atom in a supercell of 64 atoms, and the valence electrons relaxed (ΔSCF). Our own script subtracts the reference crystal's result", "program": "VASP 6.6.1", "known_error": "In our tests on 43 lines of metals it missed the measured shifts by 0.3 eV on average, and Pd's and Pt's in intermetallics were about 0.6 too high."}, "notes": ["A positive shift is a higher binding energy than the reference's. The initial-state part is from the level's depth in the ground state, and the screening part is positive where the hole is screened less well than in the reference. Satellites, vibrations and surfaces are left out.", "The level's depth is from the crystal's own cell, and the screening part from two runs of the supercell with the same settings, with the hole and without. There the hole's atom is a species of its own, and the others may have softer PAW files.", "The reference was calculated at its measured structure.", "The remaining notes are on the crystal's structure and ground state.", "r²SCAN puts Cu's and Ag's filled d levels too high, so such a compound's gap is typically 0.6 to 1.1 eV too narrow, and can close."], "caution": "Some of these results are doubtful; see the notes after them.", "structure": {"cell": {"a": 5.587, "c": 10.931}, "sites": [["Cu", "4d", 0, 0.5, 0.25], ["Hg", "2a", 0, 0, 0], ["Sn", "2b", 0, 0, 0.5], ["S", "8i", 0.2399, 0.2399, 0.3588]], "relaxed_in": "r²SCAN", "starting_structure": "a calculated one from the Materials Project"}, "values": {"binding_energy_from_the_fermi_level_eV": 100.03, "binding_energy_shift_eV": 0.13, "initial_state_part_eV": -0.17, "screening_part_eV": 0.31, "counted_from": "the Fermi level", "reference_counted_from": "the Fermi level"}, "ground_state": {"method": "r²SCAN", "program": "our DFT code", "energy_above_hull_meV_per_atom": 6, "magnetic_order": "none"}, "notes_on_the_results": {"notes": ["The crystal has too few states at the Fermi level to take the hole's electron, so the supercell is left charged, with no correction for that. The energies may be too low by 0.1 to 0.3 eV."]}, "run_times": {"this_property": ["VASP, r²SCAN ground state with its core levels, 2 runs: 39 s (1 atom, 22×22×22 k-mesh) and 84 s (8 atoms, 600 k-points) on 16 vCPUs.", "VASP, r²SCAN ΔSCF core-level binding energy from a ground state and a core-hole run, 3 runs: from 4.9 min (27 atoms, 50 k-points) to 67 min (64 atoms, 16 k-points) on 16 vCPUs, summing to 89 min.", "Together these used 24 vCPU-hours.", "Its runs, timed or not, include those on its reference."]}}